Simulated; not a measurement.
{"formula": "IrPdGa2", "space_group": "P4/mmm", "property": "relaxed structure and formation energy", "method": {"name": "r²SCAN", "program": "our DFT code", "known_error": "On alloys and other crystals with few anions or none in our tests, it missed measured formation enthalpies by 0.05 eV per atom and volumes by 1.5% on average. Its competing phases and elements may have used any of our builds. Put on one zero, their energies agreed within 0.13 meV per atom in nine of ten, but about one magnetic run in fifty ended in another state."}, "notes": ["A learned potential took the relaxation's first steps, and DFT finished it. No distortion of lower symmetry was looked for, except any that an order of spins or orbitals brings, so the crystal may be unstable against one.", "The values with spin–orbit coupling rest on a further run, with no atom moved. All the others leave it out. In our tests on six compounds, our DFT code and VASP differed by 0.01 eV per atom on average in the coupling's effect on the formation energy.", "The hull is built from a list of measured and predicted phases of these elements, in the same method. Most of those were relaxed by a learned potential and then loosely by DFT, which in a few left the potential's cell as it was.", "In our tests the cohesive energies of 22 transition metals missed by 0.4 eV per atom on average, and a compound carries its elements' errors in proportion.", "The states at the Fermi level are averaged over about 0.1 eV.", "The formation energy is relative to fcc Ir, fcc Pd (ferromagnetic in r²SCAN, unlike the real metal; the moments lower that metal by about 10 meV per Pd atom) and α-Ga.", "Our list of phases has no other structure of this formula, so none was compared."], "values": {"formation_energy_eV_per_atom": -0.51, "energy_above_hull_meV_per_atom": 46, "cohesive_energy_eV_per_atom": 4.74, "band_gap_eV": 0.0, "states_at_fermi_level_per_eV_per_atom": 0.26, "unenhanced_sommerfeld_coefficient_mJ_per_K2_per_mol_of_atoms": 0.62, "density_g_per_cm3": 12.77, "volume_Å3_per_atom": 14.25, "magnetic_order": "none", "formation_energy_with_spin_orbit_eV_per_atom": -0.492, "band_gap_with_spin_orbit_eV": 0.0, "states_at_fermi_level_with_spin_orbit_per_eV_per_atom": 0.28, "dimensions_of_bonding": 3, "is_polar": false, "nearest_neighbours_Å": {"Ir–Ga": 2.62, "Pd–Ga": 2.7}, "neighbours": {"Ir": "8 Ga at 2.62 Å and 4 Ir at 2.90 Å [cuboctahedron]", "Pd": "8 Ga at 2.70 Å and 4 Pd at 2.90 Å [cuboctahedron]", "Ga": "4 Ir at 2.62 Å, 4 Pd at 2.70 Å and 4 Ga at 2.90 Å"}, "shortest_distances_of_other_pairs_Å": {"Ir–Pd": 3.38}, "lowest_mixture_of_other_formulas": [{"formula": "Ir3Ga5", "space_group": "P-4n2", "share_of_atoms": 0.5, "formation_energy_eV_per_atom": -0.517, "structure_is_from": "the Materials Project"}, {"formula": "Pd2Ga", "space_group": "Pnma", "share_of_atoms": 0.375, "formation_energy_eV_per_atom": -0.645, "structure_is_from": "the Materials Project"}, {"formula": "IrGa", "space_group": "C2/m", "share_of_atoms": 0.125, "formation_energy_eV_per_atom": -0.441, "structure_is_by_analogy": true}], "energy_above_that_mixture_meV_per_atom": 46}, "structure": {"cell": {"a": 2.902, "c": 6.768}, "sites": [["Ir", "1a", 0, 0, 0], ["Pd", "1b", 0, 0, 0.5], ["Ga", "2h", 0.5, 0.5, 0.2416]], "relaxed_in": "r²SCAN", "before_relaxation": {"source": "a calculated one from the Alexandria database", "space_group": "P4/mmm", "cell": {"a": 2.932, "c": 6.852}, "sites": [["Ir", "1a", 0, 0, 0], ["Pd", "1b", 0, 0, 0.5], ["Ga", "2h", 0.5, 0.5, 0.2414]]}}, "notes_on_the_results": {"notes": ["The IrGa in the mixture lies 11 meV per atom below a measured form, which is in space group Pm-3m (COD 1523837).", "No lower state came from starting with parallel spins."]}, "run_times": {"relaxation_and_ground_state": ["The learned potential PET-MAD, first guess at the structure, which DFT may not use (4 atoms): 14 s on 4 vCPUs (Intel Xeon).", "Our DFT code, r²SCAN single point, 4 runs (4 atoms): from 6 s (144 k-points, spin-polarised) to 8 s (576 k-points, spin-polarised, light settings) on 4 vCPUs (AMD EPYC), summing to 27 s.", "Our DFT code, r²SCAN relaxation (4 atoms, 648 k-points, 6 steps): 9 s on 4 vCPUs (AMD EPYC).", "Our DFT code, r²SCAN relaxation (4 atoms, 3,584 k-points, 5 steps): 11 s on 16 vCPUs (AMD EPYC).", "Our DFT code, r²SCAN single point with band energies (4 atoms, 768 k-points, bands at 337 k-points): 7 s on 4 vCPUs (AMD EPYC).", "Our DFT code, r²SCAN single point with density of states (4 atoms, 2,744 k-points): 13 s on 4 vCPUs (AMD EPYC).", "Our DFT code, r²SCAN+SOC single point with density of states (4 atoms, 2,744 k-points): 16 s on 16 vCPUs (AMD EPYC).", "Together these used 12 vCPU-minutes."]}}